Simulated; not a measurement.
{"formula": "Cs2Sb2B2O7", "space_group": "P-3m1", "property": "refractive index and optical absorption", "method": {"name": "r²SCAN by independent particles, moved to HSE06's gap, without excitons, local fields, phonons or spin–orbit coupling", "program": "dft", "known_error": "In our tests on 54 crystals with direct gaps over 1.2 eV, it missed the refractive index measured below the gap by 3% on average, while Abbe numbers were about a quarter too high, and absorption near the edge was often only half the measured."}, "notes": ["Local fields would lower the index and the absorption most for light polarised perpendicular to its layers. In our tests on four layered semiconductors, that index less the one within the layers was 0.2 to 0.6 too high, so a large birefringence may be half the real one, and a small one many times too small or of the wrong sign. If p, d or f levels of Sb form a band edge, spin–orbit coupling mixes them, which can shrink the spread between polarisations.", "Coordinates of k are in the reciprocal axes of the conventional cell.", "The remaining notes are on the crystal's structure and ground state.", "The gap in r²SCAN is typically 20 to 30% too narrow, by our tests."], "structure": {"cell": {"a": 5.245, "c": 9.227}, "sites": [["Cs", "2d", "1/3", "2/3", 0.3735], ["Sb", "2d", "1/3", "2/3", 0.8984], ["B", "2c", 0, 0, 0.156], ["O", "1a", 0, 0, 0], ["O", "6i", 0.1529, 0.8471, 0.7821]], "relaxed_in": "r²SCAN", "starting_structure": "a calculated one from the Open Quantum Materials Database"}, "values": {"refractive_index_at_long_wavelengths": 1.88, "electronic_permittivity": 3.53, "refractive_index_at_589_nm": 1.93, "refractive_index_at_589_nm_by_polarisation": {"across c": 1.98, "along c": 1.83}, "birefringence_at_long_wavelengths": 0.115, "birefringence_at_589_nm": 0.144, "abbe_number": 23, "onset_of_direct_absorption_at_1_per_μm_eV": 4.43, "onset_above_band_gap_eV": 0.24, "onset_of_direct_absorption_at_10_per_μm_eV": 4.52, "direct_absorption_at_589_nm_per_μm": 0, "efficiency_of_an_ideal_solar_cell_0.5_μm_thick_by_direct_absorption_percent": 0.0}, "ground_state": {"method": "r²SCAN", "program": "dft", "energy_above_hull_meV_per_atom": 44, "magnetic_order": "none"}, "notes_on_the_results": {"notes": ["Every transition is moved up by 0.73 eV, which makes the least direct gap 4.43 eV, as in HSE06. The band gap in HSE06 is 4.18 eV, and without phonons nothing is absorbed between the two.", "The transition across r²SCAN's least direct gap, at a point near k = (0.32, 0.32, 0), is allowed: its Kane energy 2|p|²/m is 1.70 eV, as a mean over polarisations (2.6 across c and 0.00 along c). That is summed over the 2 transitions within about 0.03 eV of the lowest.", "Some polarisation reaches 1 per μm at 4.43 eV, and at 4.88 eV all of them do, a spread of 0.45 eV. By axis, it is first reached at 4.43 eV across c and 4.88 eV along c.", "Up to 11 eV, the mean ε₂, smoothed by 0.1 eV, has peaks of 6.3 at 4.9 eV, 3.8 at 7.2 eV, 4.0 at 8.0 eV and 2.3 at 9.7 eV.", "The onsets share the error of HSE06's gap. In our tests on crystals other than halides to which it gave 4 to 6 eV, HSE06 missed 14 measured band gaps by 0.4 eV on average, nearly always too narrow, and 28 edges of absorption by as much, either way."]}, "run_times": {"this_property": ["HSE06 single point with band energies (13 atoms, 36 k-points, bands at 4 k-points): 33 s on 16 vCPUs (Intel Xeon).", "r²SCAN single point with independent-particle optics (13 atoms, 81 k-points, 93 bands, k·p interpolation between the k-points): 38 s on 4 vCPUs (Intel Xeon).", "r²SCAN single point with independent-particle optics (13 atoms, 81 k-points, 1 k-point for the optics, 25 empty bands): 11 s on 4 vCPUs (Intel Xeon).", "Together these used 12 vCPU-minutes."]}}